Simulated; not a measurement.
{"formula": "Ba2CeFeO6", "space_group": "Fm-3m", "property": "plasma frequency and Fermi velocity", "method": {"name": "r²SCAN+U (U = 1 eV on Ce and 2.5 eV on Fe)", "program": "The DFT code and BoltzTraP2 26.3.1", "known_error": "In our tests on 28 metals, its plasma frequencies missed the measured ones by 13% in the median and were mostly too high, most of all in the magnets Fe and FeSn, at 1.7 and 2.6 times the measured."}, "notes": ["BoltzTraP2 interpolated the bands from 56 irreducible k-points. The sums over the Fermi surface are at 300 K, without spin–orbit coupling. The plasma frequency is Drude's, unscreened. All electrons are taken to have one mean free path λ, which isn't calculated. Correlations that make electrons heavier are left out.", "These figures depend on the U, and this method can leave a real Mott insulator metallic.", "These are the figures of the magnetic order that is given, and can change much with that order.", "Where Ce's 4f states lie at the Fermi level, their correlation can make the real velocity and plasma frequency far lower.", "The remaining notes are on the crystal's structure and ground state.", "r²SCAN+U can choose the wrong magnetic order, or give one to a crystal that really has none."], "caution": "The crystal's structure or ground state is in some doubt; see the notes after the results.", "values": {"plasma_frequency_eV": 2.15, "rms_fermi_velocity_1e5_m_per_s": 3.47, "resistivity_times_mean_free_path_1e-16_ohm_m2": 37.9, "spin_polarisation_of_current_percent": 100}, "structure": {"cell": {"a": 8.362}, "sites": [["Ba", "8c", 0.25, 0.25, 0.25], ["Ce", "4a", 0, 0, 0], ["Fe", "4b", 0.5, 0.5, 0.5], ["O", "24e", 0.2641, 0, 0]], "relaxed_in": "r²SCAN+U (U = 1 eV on Ce and 2.5 eV on Fe)", "starting_structure": "a calculated one from the Alexandria database"}, "ground_state": {"method": "r²SCAN+U", "program": "dft", "energy_above_hull_meV_per_atom": 33, "magnetic_order": "ferromagnetic", "kind_of_order_is_decided_in_this_method": false}, "notes_on_the_results": {"notes": ["The mean plasma frequency is 2.15 eV for the majority spin and 0.00 eV for the minority spin, which add in squares. In these sums the two spins have 0.21 and 0.00 states per eV and atom. With one relaxation time, the current's spin polarisation is 100%, in favour of the majority spin.", "The remaining notes are on the crystal's structure and ground state.", "The magnetic order is undecided, since the lowest states are too close to rank with confidence.", "The Fe ions lie on a symmetry axis and, by a rough count from the net moment, may have their d level partly filled. Uniform strains that split it led to no clearly lower state, but no run started from a Jahn–Teller distortion that alternates from ion to ion. So r²SCAN+U could have missed a gap that needs such a distortion, or an order of the orbitals or charges.", "The crystal comes out as a metal with its U, which suits insulators: a U favours moments, and an order of charges or orbitals that would open a gap can be missed."]}, "run_times": {"this_property": ["r²SCAN+U single point with band energies, 3 runs (10 atoms, 864 k-points, spin-polarised): from 14 s (bands at 29 k-points) to 41 s (bands at 320 k-points) on 16 vCPUs (Intel Xeon), summing to 71 s.", "BoltzTraP2, band interpolation and Boltzmann transport, 2 runs (10 atoms, 2 bands): 3 s (29 irreducible k-points) and 3 s (56 irreducible k-points) on 4 vCPUs (AMD EPYC).", "Together these used 19 vCPU-minutes."]}}